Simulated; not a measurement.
{"formula": "GaSb", "space_group": "F-43m", "property": "a dopant's or impurity's charge states, levels and formation energy", "of": {"defect": "Ru on Ga's site"}, "series": ["Guests on Ga's site in GaSb (F-43m)", "Ru on Ga's site in different crystals"], "results": {"r²SCAN+rVV10": {"method": {"name": "r²SCAN+rVV10 supercell at one k-point, searched from several starting structures in PBEsol, corrected for its size, and set against HSE06's band edges, with the energies of the states that are stable or nearly so from a larger supercell of 128 atoms at four k-points", "program": "VASP 6.6.1 for the supercells and the alignment of the band edges, and our DFT code for the host's permittivities, gap in HSE06 and competing phases, with our own scripts for the search, the relaxations and the size correction", "known_error": "As it's run here, against 33 measured levels of 4d and 5d metals on a site (21 in Si or Ge), this method was 0.18 eV off on average, or 14% of the gap (35% at worst), and mostly too high, where guessing mid-gap is 26% off. Any that it didn't find in the gap (5) count as at its edge. That passed our mark. The tests of the method as it's run here weren't blind: the calculation, and our rules for which values count, were refined after results on those cases had been seen, though nothing was fitted to them. Formation energies were checked only for 8 interstitial 3d metals in Si, and were 0.43 eV (16%) from measured ones on average, and mostly too low.", "formation_energies": "They are VASP's, all raised by 0.03 eV, which is our DFT code's difference from it on single points at a charge of 0, each with its own elements. That is because VASP's PAW files here are lighter."}, "values": {"host_band_gap_in_HSE06_eV": 0.88, "stable_charges": [1, 0, -1], "transition_levels": [{"charges": "+1/0", "above_valence_band_eV": 0.27, "below_conduction_band_eV": 0.61}, {"charges": "0/-1", "above_valence_band_eV": 0.81, "below_conduction_band_eV": 0.07}], "formation_energy_with_fermi_level_at_valence_band_top_eV": {"+1": 2.17, "0": 2.44, "-1": 3.25, "-2": 4.17, "-3": 5.69}, "formation_energy_with_fermi_level_in_mid_gap_eV": 2.44, "growth_for_these_energies": {"favours_the_defect": "most", "chemical_potentials_from_elements_at_0_K_eV": {"Ru": -0.71, "Ga": -0.33}, "in_equilibrium_with": ["solid RuSb₂ from the Materials Project", "solid RuGa₂ from the Materials Project"]}, "unpaired_electrons": {"+1": 0, "0": 1, "-1": 0}, "capture_of_a_carrier": {"check_of_the_relaxation_energy": {"method": "r²SCAN+rVV10 in VASP, on its own structures, corrected for each cell's size", "in_the_first_supercell_at_one_k_point_eV": 0.17, "in_128_atoms_with_four_k_points_eV": 0.05, "note": "If the defect's level is nearly degenerate, those four can hide a real Jahn–Teller distortion, and that cell's value may itself be too low."}, "doubt": "In r²SCAN+rVV10 a larger supercell with four k-points makes the relaxation energy 71% lower. If the defect's level is nearly degenerate, those four can hide a real Jahn–Teller distortion, and that cell's value may itself be too low. Neither cell's value is known to be right. This capture's own is the first cell's, so it and the distance, Huang–Rhys factor, barrier and emission that go with it can't be trusted. The zero-phonon line doesn't depend on it.", "charge_before": 1, "captures": "electron", "zero_phonon_line_eV": 0.61, "relaxation_energy_eV": 0.17, "mean_phonon_energy_meV": 17, "huang_rhys_factor": null, "classical_barrier_to_nonradiative_capture_eV": null, "emission_peak_if_radiative_eV": null, "emission_width_at_300_K_eV": null}}, "bader_charges": {"method": "Bader's partition of r²SCAN+rVV10's density in our DFT code, on VASP's structures and spins, in units of e. They are usually much smaller than formal charges.", "by_the_cell's_charge": {"+1": {"guest": -0.25, "atom_that_it_replaces": 0.37, "nearest_neighbours": [{"element": "Sb", "count": 4, "mean_charge": -0.15, "in_the_perfect_crystal": -0.37}]}, "0": {"guest": -0.29, "atom_that_it_replaces": 0.37, "nearest_neighbours": [{"element": "Sb", "count": 4, "mean_charge": -0.18, "in_the_perfect_crystal": -0.37}]}, "−1": {"guest": -0.38, "atom_that_it_replaces": 0.37, "nearest_neighbours": [{"element": "Sb", "count": 4, "mean_charge": -0.17, "in_the_perfect_crystal": -0.37}]}}}, "second_code": {"method": "Our DFT code repeated the stable states in r²SCAN+rVV10 as single points on VASP's structures and spins, with its own PAW files and its own energies of the elements. It then searched each for a lower electronic state, with the spin free and the atoms held. The structures, the band edges, any change in a larger supercell and any hydrogen-like estimate are taken from the first calculation, so those aren't checked.", "levels_above_valence_band": {"(+1/0)": {"VASP_eV": 0.27, "dft_eV": 0.27, "difference_as_percent_of_the_gap": -0.3}, "(0/−1)": {"VASP_eV": 0.81, "dft_eV": 0.83, "difference_as_percent_of_the_gap": 1.9}}, "formation_energy_from_the_elements_in_mid_gap": {"VASP_eV": 2.02, "dft_eV": 2.05, "difference_as_percent": 1.6}, "search_by_charge": {"+1": "It found no state more than 0.05 eV lower.", "0": "It found no state more than 0.05 eV lower.", "−1": "It found no state more than 0.05 eV lower."}}, "g0w0": {"method": "Our DFT code ran G₀W₀ from r²SCAN, without spin–orbit coupling, on the host's own cell, with a k-mesh of 4×4×4, and on the defect's closed shells, with the supercell's 54 sites and one k-point. A closed shell's quasiparticle gives the level with the atoms held, and our own code corrects that for the cell's size, taking its charge as a point. VASP's energy of the relaxation that follows is added where an electron leaves, and subtracted where one arrives. A level that takes several electrons at once is the mean of its steps. These levels weren't converged in the cell's size or checked against measurements, and a d or f level can depend strongly on the functional from which G₀W₀ starts.", "host's_gap_eV": 0.86, "levels": {"(+1/0)": {"r²SCAN+rVV10's_level_as_percent_of_HSE06's_gap": 31, "G₀W₀'s_level_above_its_valence_band_eV": 0.36, "as_percent_of_its_gap": 42, "steps": [{"from_charge": 1, "to_charge": 0, "G₀W₀'s_level_with_the_atoms_held_eV": 0.36, "r²SCAN+rVV10's_relaxation_energy_eV": 0.17, "change_in_a_larger_supercell_eV": 0.17}]}, "(0/−1)": {"r²SCAN+rVV10's_level_as_percent_of_HSE06's_gap": 92, "G₀W₀'s_level_above_its_valence_band_eV": 0.89, "as_percent_of_its_gap": 103, "steps": [{"from_charge": -1, "to_charge": 0, "G₀W₀'s_level_with_the_atoms_held_eV": 0.34, "r²SCAN+rVV10's_relaxation_energy_eV": 0.21, "change_in_a_larger_supercell_eV": 0.35}]}}}}, "HSE06": {"method": {"name": "HSE06 supercell at one k-point, with the atoms relaxed from where r²SCAN+rVV10 left them after a search in PBEsol, and also from where the other hybrid did, and corrected for its size, with r²SCAN+rVV10's changes of energy in a larger supercell of 128 atoms at four k-points", "program": "Our DFT code, after the semilocal runs in VASP 6.6.1, with our own scripts for the search, the relaxations and the size correction", "known_error": "As it's run here, against 33 measured levels of 4d and 5d metals on a site (21 in Si or Ge), this method was 0.12 eV off on average, or 10% of the gap (32% at worst), and mostly too high, where guessing mid-gap is 26% off. Any that it didn't find in the gap (6) count as at its edge. That passed our mark. The tests of the method as it's run here weren't blind: the calculation, and our rules for which values count, were refined after results on those cases had been seen, though nothing was fitted to them."}, "values": {"host_band_gap_eV": 0.88, "stable_charges": [1, 0, -1], "transition_levels": [{"charges": "+1/0", "above_valence_band_eV": 0.17, "below_conduction_band_eV": 0.71}, {"charges": "0/-1", "above_valence_band_eV": 0.76, "below_conduction_band_eV": 0.12}], "capture_of_a_carrier": {"check_of_the_relaxation_energy": {"method": "r²SCAN+rVV10 in VASP, on its own structures, corrected for each cell's size", "in_the_first_supercell_at_one_k_point_eV": 0.17, "in_128_atoms_with_four_k_points_eV": 0.05, "note": "If the defect's level is nearly degenerate, those four can hide a real Jahn–Teller distortion, and that cell's value may itself be too low."}, "doubt": "In r²SCAN+rVV10 a larger supercell with four k-points makes the relaxation energy 71% lower. If the defect's level is nearly degenerate, those four can hide a real Jahn–Teller distortion, and that cell's value may itself be too low. Neither cell's value is known to be right. This capture's own is the first cell's, so it and the distance, Huang–Rhys factor, barrier and emission that go with it can't be trusted. The zero-phonon line doesn't depend on it.", "charge_before": 1, "captures": "electron", "zero_phonon_line_eV": 0.71, "relaxation_energy_eV": 0.16, "mean_phonon_energy_meV": 16, "huang_rhys_factor": null, "classical_barrier_to_nonradiative_capture_eV": null, "emission_peak_if_radiative_eV": null, "emission_width_at_300_K_eV": null}}}, "DD-RSH-CAM": {"method": {"name": "DD-RSH-CAM supercell at one k-point, with the atoms relaxed from where r²SCAN+rVV10 left them after a search in PBEsol, and corrected for its size, with r²SCAN+rVV10's changes of energy in a larger supercell of 128 atoms at four k-points", "program": "Our DFT code, after the semilocal runs in VASP 6.6.1, with our own scripts for the search, the relaxations and the size correction", "known_error": "As it's run here, against 31 measured levels of 4d and 5d metals on a site (21 in Si or Ge), this method was 0.17 eV off on average, or 13% of the gap (32% at worst), and mostly too high, where guessing mid-gap is 25% off. Any that it didn't find in the gap (6) count as at its edge. That passed our mark. It gave no value for 2 more. The tests of the method as it's run here weren't blind: the calculation, and our rules for which values count, were refined after results on those cases had been seen, though nothing was fitted to them."}, "values": {"host_band_gap_eV": 1.01, "stable_charges": [1, 0, -1, -2], "transition_levels": [{"charges": "+1/0", "above_valence_band_eV": 0.14, "below_conduction_band_eV": 0.87}, {"charges": "0/-1", "above_valence_band_eV": 0.78, "below_conduction_band_eV": 0.24}, {"charges": "-1/-2", "above_valence_band_eV": 0.9, "below_conduction_band_eV": 0.11}]}}}, "formation_energy_from_the_elements_in_mid_gap": {"about": "The guest comes from its element at 0 K, and any atom that it replaces returns to its own, so no compound limits their chemical potentials. The Fermi level is in the middle of HSE06's gap, and each method has its own lowest charge there. The elements have r²SCAN's structures and magnetic orders in each method, but for weak moments and moves worth under 0.05 eV, and any change that r²SCAN found in a larger supercell is added in each. Unless it's noted otherwise, the r²SCAN and rev-vdW-DF2 values are VASP's, shifted by our DFT code's difference from it on single points in r²SCAN. The HSE06 value comes from the same code and supercells as its levels, with no dispersion forces. The rev-vdW-DF2 value comes from single points in VASP on r²SCAN's structures and spins, at each charge within 0.5 eV of the lowest in r²SCAN. HSE06's and rev-vdW-DF2's formation energies haven't been checked against measurements. HSE06's value rests on elemental Ru, and a hybrid is poorly suited to a metal with partly filled d bands.", "r²SCAN+rVV10": {"program": "VASP, shifted towards our DFT code", "charge": 0, "energy_eV": 2.05}, "HSE06": {"program": "our DFT code", "charge": 0, "energy_eV": 1.89, "by_charge_with_fermi_level_at_valence_band_top_eV": {"+1": 1.72, "0": 1.89, "−1": 2.65}}, "rev-vdW-DF2": {"program": "VASP, shifted towards our DFT code", "charge": 0, "energy_eV": 1.99}, "agreement": {"on_the_sign": "they agree", "spread_eV": 0.16, "spread_as_percent_of_the_mean_size": 8}}, "explaining_quantities": {"about": "These are for the first supercell, and the charges that came out stable, except those whose energy is only an estimate. Each functional relaxes from the last one's structure, and stops once it's predicted to gain under 8 meV more (16 in r²SCAN, after its first step), so distances may be a few hundredths of an Å off its own minimum, or still the last one's. One k-point can split bonds that should be equal, by as much as 6% for a soft centre in a narrow gap, and so a splitting of that size doesn't show a real distortion. A guest's move off its site may be false too. Orbitals are Kohn–Sham ones at the supercell's one k-point, which misses the band edges, and count from that functional's own valence-band top with no correction for the cell's charge, so they aren't transition levels. The nearest atoms needn't all be bonded.", "host_band_edges_on_r²SCAN+rVV10's_structure_with_the_mean_potentials_aligned": {"r²SCAN+rVV10": {"valence_band_top_eV": 0.0, "conduction_band_bottom_eV": 0.5}, "HSE06": {"valence_band_top_eV": -0.2, "conduction_band_bottom_eV": 0.67}}, "host_static_permittivity_in_r²SCAN_principal_values": [16.3, 16.3, 16.3], "r²SCAN+rVV10": {"moments_and_shares": "within VASP's atomic spheres", "nearest_atoms_of_the_replaced_atom_Å": {"Sb": [2.64, 2.64, 2.64, 2.64]}, "by_charge": {"+1": {"nearest_atoms_Å": {"Sb": [2.56, 2.56, 2.57, 2.57]}, "guest_off_its_site_Å": 0.12, "largest_move_of_a_host_atom_Å": 0.17, "the_cell's_moment_μB": 0, "highest_filled_orbital": {"eV": -0.37, "percent_on_the_guest": 11}, "lowest_empty_orbital": {"eV": 0.17, "percent_on_the_guest": 50}}, "0": {"nearest_atoms_Å": {"Sb": [2.55, 2.55, 2.55, 2.56]}, "guest_off_its_site_Å": 0.03, "largest_move_of_a_host_atom_Å": 0.13, "the_cell's_moment_μB": 1, "moment_on_the_guest_μB": 0.55, "highest_filled_orbital": {"eV": -0.16, "percent_on_the_guest": 44}, "lowest_empty_orbital": {"eV": 0.42, "percent_on_the_guest": 51}}, "-1": {"nearest_atoms_Å": {"Sb": [2.52, 2.53, 2.53, 2.53]}, "guest_off_its_site_Å": 0.25, "largest_move_of_a_host_atom_Å": 0.27, "the_cell's_moment_μB": 0, "highest_filled_orbital": {"eV": -0.03, "percent_on_the_guest": 50}, "lowest_empty_orbital": {"eV": 0.79, "percent_on_the_guest": 46}}}}, "HSE06": {"moments_and_shares": "Hirshfeld's and Voronoi's, in our DFT code", "nearest_atoms_of_the_replaced_atom_Å": {"Sb": [2.64, 2.64, 2.64, 2.64]}, "by_charge": {"+1": {"nearest_atoms_Å": {"Sb": [2.55, 2.55, 2.56, 2.56]}, "guest_off_its_site_Å": 0.12, "largest_move_of_a_host_atom_Å": 0.18, "the_cell's_moment_μB": 0, "highest_filled_orbital": {"eV": -0.42, "percent_on_the_guest": 5}, "lowest_empty_orbital": {"eV": 0.52, "percent_on_the_guest": 35}}, "0": {"nearest_atoms_Å": {"Sb": [2.55, 2.55, 2.55, 2.56]}, "guest_off_its_site_Å": 0.04, "largest_move_of_a_host_atom_Å": 0.14, "the_cell's_moment_μB": 1, "moment_on_the_guest_μB": 0.64, "highest_filled_orbital": {"eV": -0.3, "percent_on_the_guest": 25}, "lowest_empty_orbital": {"eV": 0.82, "percent_on_the_guest": 33}}, "-1": {"nearest_atoms_Å": {"Sb": [2.51, 2.52, 2.53, 2.53]}, "guest_off_its_site_Å": 0.29, "largest_move_of_a_host_atom_Å": 0.29, "the_cell's_moment_μB": 0, "highest_filled_orbital": {"eV": -0.19, "percent_on_the_guest": 30}, "lowest_empty_orbital": {"eV": 1.19, "percent_on_the_guest": 31}}}}, "DD-RSH-CAM": {"moments_and_shares": "Hirshfeld's and Voronoi's, in our DFT code", "nearest_atoms_of_the_replaced_atom_Å": {"Sb": [2.64, 2.64, 2.64, 2.64]}, "by_charge": {"+1": {"nearest_atoms_Å": {"Sb": [2.53, 2.54, 2.54, 2.54]}, "guest_off_its_site_Å": 0.14, "largest_move_of_a_host_atom_Å": 0.21, "the_cell's_moment_μB": 0, "highest_filled_orbital": {"eV": -0.4, "percent_on_the_guest": 5}, "lowest_empty_orbital": {"eV": 0.54, "percent_on_the_guest": 34}}, "0": {"nearest_atoms_Å": {"Sb": [2.54, 2.54, 2.54, 2.56]}, "guest_off_its_site_Å": 0.03, "largest_move_of_a_host_atom_Å": 0.15, "the_cell's_moment_μB": 1, "moment_on_the_guest_μB": 0.84, "highest_filled_orbital": {"eV": -0.33, "percent_on_the_guest": 20}, "lowest_empty_orbital": {"eV": 0.76, "percent_on_the_guest": 30}}, "-1": {"nearest_atoms_Å": {"Sb": [2.5, 2.51, 2.52, 2.52]}, "guest_off_its_site_Å": 0.31, "largest_move_of_a_host_atom_Å": 0.31, "the_cell's_moment_μB": 0, "highest_filled_orbital": {"eV": -0.23, "percent_on_the_guest": 27}, "lowest_empty_orbital": {"eV": 1.2, "percent_on_the_guest": 30}}, "-2": {"nearest_atoms_Å": {"Sb": [2.5, 2.5, 2.51, 2.51]}, "guest_off_its_site_Å": 0.25, "largest_move_of_a_host_atom_Å": 0.31, "the_cell's_moment_μB": 1, "moment_on_the_guest_μB": 0.76, "highest_filled_orbital": {"eV": 0.47, "percent_on_the_guest": 28}, "lowest_empty_orbital": {"eV": 1.42, "percent_on_the_guest": 32}}}}}, "structure": {"host": {"relaxed_in": "r²SCAN+rVV10", "relaxed_by": "our DFT code", "cell": {"a": 6.105}, "sites": [["Ga", "4a", 0, 0, 0], ["Sb", "4c", 0.25, 0.25, 0.25]], "starting_structure": "a calculated one from the Materials Project"}, "defect_in_r²SCAN+rVV10": {"supercell_vectors_Å": [[9.157, 0.0, -9.157], [0.0, 9.157, -9.157], [9.157, 9.157, 0.0]], "the_16_nearest_atoms_from_the_guest_by_charge_Å": {"+1": [["Sb", 1.44, 1.56, 1.43], ["Sb", -1.43, 1.58, -1.43], ["Sb", -1.52, -1.38, 1.53], ["Sb", 1.54, -1.38, -1.52], ["Ga", -3.06, -2.93, -0.02], ["Ga", -0.01, -2.93, -3.07], ["Ga", 0.03, -2.92, 3.08], ["Ga", 3.08, -2.92, 0.03], ["Ga", -3.03, 0.14, -3.04], ["Ga", 3.05, 0.14, 3.04], ["Ga", -3.07, 0.17, 3.09], ["Ga", 3.09, 0.17, -3.07], ["Ga", -0.02, 3.16, 3.04], ["Ga", 0.04, 3.17, -3.03], ["Ga", -3.03, 3.17, 0.05], ["Ga", 3.05, 3.16, -0.03]], "0": [["Sb", -1.52, 1.37, -1.52], ["Sb", -1.48, -1.48, 1.46], ["Sb", 1.46, -1.48, -1.48], ["Sb", 1.52, 1.39, 1.52], ["Ga", -3.04, 2.99, -0.01], ["Ga", -0.01, 3.0, -3.04], ["Ga", 3.05, 3.0, 0.02], ["Ga", 0.02, 3.0, 3.05], ["Ga", 3.04, -3.05, 0.01], ["Ga", 0.0, -3.05, 3.04], ["Ga", -3.05, -3.05, 0.0], ["Ga", 3.05, 0.01, -3.05], ["Ga", 0.01, -3.05, -3.05], ["Ga", -3.05, 0.01, 3.05], ["Ga", 3.09, -0.03, 3.09], ["Ga", -3.09, -0.03, -3.09]], "-1": [["Sb", -1.61, 1.06, -1.62], ["Sb", 1.6, 1.11, 1.62], ["Sb", -1.39, -1.61, 1.37], ["Sb", 1.37, -1.61, -1.39], ["Ga", -3.04, 2.73, -0.07], ["Ga", 3.05, 2.74, 0.06], ["Ga", -0.07, 2.73, -3.06], ["Ga", 0.06, 2.75, 3.06], ["Ga", -3.02, -0.23, 3.01], ["Ga", 3.01, -0.23, -3.02], ["Ga", 3.0, -3.23, -0.03], ["Ga", -0.03, -3.23, 3.0], ["Ga", -3.01, -3.23, 0.02], ["Ga", 0.02, -3.23, -3.02], ["Ga", 3.14, -0.3, 3.14], ["Ga", -3.17, -0.3, -3.17]]}}}, "notes": {"on all the methods": ["Charges from +1 to −3 were calculated, in a supercell of 54 atoms whose images lie 12.9 Å apart. There, at one mean-value k-point, away from Γ, VASP relaxed 34 defect structures with PBEsol, and then, with r²SCAN+rVV10, the best at each charge that the defect held. A relaxation stops, often at its first step in the second functional, once it is predicted to gain under 4 meV more in the first or 8 meV in the second (16 after its first step), and that gain is counted. One that runs out of steps may have up to 50 meV left. The size correction (after Kumagai and Oba) uses a static permittivity of 16.3. Across a direct gap of only 0.53 eV that permittivity may be too large, and so the correction too small. Of the structures in PBEsol, 16 began from random distortions, at charges of +1, 0, −1 and −2. Where PBEsol left other forms near the best there, the lowest few were relaxed in r²SCAN+rVV10 too. That stage found no clearly lower state that is counted.", "Only the nearest neighbours are listed, so longer bonds may be left out.", "Every value leaves out spin–orbit coupling, which in r²SCAN+rVV10 narrows the host's gap by 0.22 eV (42%).", "The host was relaxed with its symmetry kept. On a coarser k-mesh that both codes took, VASP's gap with the supercell's PAW files differs from our DFT code's in HSE06 by +0.007 eV (+0.8%), and in DD-RSH-CAM by +0.060 eV (+5.9%). The conduction-band bottom is set by our DFT code's gap, so depths below it from VASP's cells would change by as much against VASP's own.", "DD-RSH-CAM's share of exact exchange comes from the electronic permittivity in r²SCAN, and wasn't made self-consistent. Fitted to the screening in the random-phase approximation on r²SCAN's bands, its inverse range is 1.16 Å⁻¹.", "The search can still miss a lower structure. In 91 settled defects of a random sample, twelve further random starting structures at each charge that they held lowered the least energy at some Fermi level by over 0.1 eV in 11, in r²SCAN's first supercell. The median of those falls was 0.4 eV (17% of the gap), and the largest 1.9 eV. Counting unstable charges too, 27 of 424 states fell by over 0.1 eV. This record's values include no such further random structures.", "To scale any error here, 0.1 eV is 11% of this crystal's gap in HSE06. The tests and other runs of ours that the methods' notes cite mostly used earlier builds of the programs."], "on r²SCAN+rVV10": ["Aligned by the mean electrostatic potential, HSE06's valence-band top lies 0.20 eV below r²SCAN+rVV10's, and its conduction-band bottom 0.18 eV above r²SCAN+rVV10's, whose gap is 0.50 eV with the supercell's settings. Unless it is said below, a deep level stays put while those edges move, so its depth changes by that edge's shift.", "With r²SCAN+rVV10, VASP also relaxed the states that are stable or nearly so in a larger supercell, of 128 atoms whose images lie 17.3 Å apart, and corrected them likewise. That changed their energies by 0.00 eV at +1, +0.16 eV at 0, +0.51 eV at −1 and +0.31 eV at −2. In that cell they and the perfect crystal were last relaxed with four k-points in place of one, which by itself changed their energies by up to 0.33 eV. The results include those changes, while the structures and the relaxation that follows a capture are the first cell's. Any other charge takes the change of the nearest one that was repeated. Counting from the valence-band top, the first cell alone gave (+1/0) at 0.11 eV; (0/−1) at 0.46 eV. A still larger cell might move (+1/0), (0/−1) and the formation energy by up to as much again, either way.", "At a charge of −1, it has 4 Sb at 2.53 Å, where Ga had 4 Sb at 2.64 Å. At a charge of 0, with one unpaired electron and 69% of the atoms' spin on one Ru, it has 4 Sb at 2.55 Å, where Ga had 4 Sb at 2.64 Å. At a charge of +1, it has 4 Sb at 2.56 Å, where Ga had 4 Sb at 2.64 Å.", "At a charge of +1 the defect can capture an electron from the conduction-band bottom, which frees 0.61 eV. The atoms then move, by 3.7 amu^½ Å in mass-weighted distance, and give 0.17 eV to phonons. By the forces that set off that motion, the phonons' mean energy is 17 meV. Any error in HSE06's gap passes into these energies. This isn't the light of a transition within Ru's own d or f shells, which wasn't calculated. In our tests of an earlier version of this method in GaN, emission peaks were 0.15 to 0.9 eV too low, or 4 to 26% of its gap. In r²SCAN+rVV10 a larger supercell with four k-points makes the relaxation energy 71% lower. If the defect's level is nearly degenerate, those four can hide a real Jahn–Teller distortion, and that cell's value may itself be too low. Neither cell's value is known to be right. This capture's own is the first cell's, so it and the distance, Huang–Rhys factor, barrier and emission that go with it can't be trusted. The zero-phonon line doesn't depend on it.", "Where Ru has a partly filled d or f shell, its levels are less sure, since r²SCAN misplaces such a shell.", "At a charge of −2 and −3, where it isn't stable, the last carriers may be the band's own, which only so small a cell holds near the defect. The level (0/−1) lies inside r²SCAN's own conduction band, and would leave the gap if it moved with that edge to HSE06's. The level (0/−1) lies so near the conduction-band bottom that the charge −1 may not be stable.", "The chemical potentials rest on energies at 0 K in r²SCAN+rVV10, by our DFT code, of the elements, the host and any competing phases, each relaxed within its symmetry and searched for lower magnetic states in small cells. Those phases were picked from lists of known and predicted crystals by earlier calculations and learned potentials' estimates, so one may have been missed. Unmeasured cells that seem to be only the host with a little of the guest weren't counted.", "At a charge of −1 the larger supercell changed the energy by far more than is usual, so the two cells may have relaxed to different structures, and the energies and levels there are less sure."], "on HSE06": ["Our DFT code then relaxed the perfect cell and seven of the defect's structures in HSE06, on the same lattice but without dispersion forces. The perfect cell's atoms hardly moved. The valence-band top is the perfect cell's highest level, moved by HSE06's step from its k-point to the true top, and the gap of 0.9 eV is HSE06's by our DFT code.", "At each structure's end our DFT code searched for a lower electronic state, with the net spin free. The atoms were held in that search, so it can miss a state that is lower only once they have moved. For the states that count it found none more than 0.03 eV lower.", "At a charge of −3 the defect was also relaxed from the structure and spin that it has in DD-RSH-CAM, which gave the state that counts, whose gain on relaxing is from there.", "With r²SCAN+rVV10, VASP also relaxed the states that are stable or nearly so in a larger supercell, of 128 atoms whose images lie 17.3 Å apart, and corrected them likewise. That changed their energies by 0.00 eV at +1, +0.16 eV at 0, +0.51 eV at −1 and +0.31 eV at −2. In that cell they and the perfect crystal were last relaxed with four k-points in place of one, which by itself changed their energies by up to 0.33 eV. HSE06 wasn't run in that cell, and its energies at those charges are given the same changes. A still larger cell might move a level by up to as much again, either way. Any other charge takes the change of the nearest one that was repeated.", "As the Fermi level rises through the gap, the defect's charge goes from +1 to 0, then −1. (+1/0) lies 0.17 eV above the valence-band top and 0.71 eV below the conduction-band bottom. (0/−1) lies 0.76 eV above the valence-band top and 0.12 eV below the conduction-band bottom.", "Counting from the valence-band top, the study from r²SCAN+rVV10's energies, in the same gap, has (+1/0) at 0.27 eV; (0/−1) at 0.81 eV.", "At a charge of −1, it has 4 Sb at 2.52 Å, where Ga had 4 Sb at 2.64 Å, and lies 0.3 Å off the site. At a charge of 0, with one unpaired electron and 62% of the atoms' spin on one Ru, it has 4 Sb at 2.55 Å, where Ga had 4 Sb at 2.64 Å. At a charge of +1, it has 4 Sb at 2.55 Å, where Ga had 4 Sb at 2.64 Å.", "The defect's own relaxation in HSE06 gained 0.00 eV at +1, 0.00 eV at 0, 0.01 eV at −1, 0.01 eV at −2 and 0.01 eV at −3.", "At a charge of +1 the defect can capture an electron from the conduction-band bottom, which frees 0.71 eV. The atoms then move, by 4.0 amu^½ Å in mass-weighted distance, and give 0.16 eV to phonons. By the forces that set off that motion, the phonons' mean energy is 16 meV. Any error in HSE06's gap passes into these energies. This isn't the light of a transition within Ru's own d or f shells, which wasn't calculated. This hybrid's light, as it's calculated here, wasn't checked against measurement. In r²SCAN+rVV10 a larger supercell with four k-points makes the relaxation energy 71% lower. If the defect's level is nearly degenerate, those four can hide a real Jahn–Teller distortion, and that cell's value may itself be too low. Neither cell's value is known to be right. This capture's own is the first cell's, so it and the distance, Huang–Rhys factor, barrier and emission that go with it can't be trusted. The zero-phonon line doesn't depend on it.", "Where Ru has a partly filled d or f shell, its levels are less sure, since its starting structures and spins come from semilocal functionals, and a hybrid too can misplace such a shell.", "At a charge of −1 the larger supercell changed the energy by far more than is usual, so the two cells may have relaxed to different structures, and the energies and levels there are less sure."], "on DD-RSH-CAM": ["Our DFT code then relaxed the perfect cell and six of the defect's structures in DD-RSH-CAM, on the same lattice but without dispersion forces. The perfect cell's atoms hardly moved. The valence-band top is the perfect cell's highest level, moved by DD-RSH-CAM's step from its k-point to the true top, and the gap of 1.0 eV is DD-RSH-CAM's by our DFT code. DD-RSH-CAM's share of exact exchange falls from 100% at short range to 7% at long range, which is the inverse of the crystal's electronic permittivity, and is half way between at 0.4 Å.", "At each structure's end our DFT code searched for a lower electronic state, with the net spin free. The atoms were held in that search, so it can miss a state that is lower only once they have moved. At a charge of −3 the state that counts is that search's, with two unpaired electrons, and lies 0.17 eV below the state with no net spin from which the search began, which is part of its gain on relaxing.", "With r²SCAN+rVV10, VASP also relaxed the states that are stable or nearly so in a larger supercell, of 128 atoms whose images lie 17.3 Å apart, and corrected them likewise. That changed their energies by 0.00 eV at +1, +0.16 eV at 0, +0.51 eV at −1 and +0.31 eV at −2. In that cell they and the perfect crystal were last relaxed with four k-points in place of one, which by itself changed their energies by up to 0.33 eV. DD-RSH-CAM wasn't run in that cell, and its energies at those charges are given the same changes. A still larger cell might move a level by up to as much again, either way. Any other charge takes the change of the nearest one that was repeated.", "As the Fermi level rises through the gap, the defect's charge goes from +1 to 0, then −1, then −2. (+1/0) lies 0.14 eV above the valence-band top and 0.87 eV below the conduction-band bottom. (0/−1) lies 0.78 eV above the valence-band top and 0.24 eV below the conduction-band bottom. (−1/−2) lies 0.90 eV above the valence-band top and 0.11 eV below the conduction-band bottom.", "Counting from the valence-band top, the study from r²SCAN+rVV10's energies, in HSE06's gap of 0.9 eV, has (+1/0) at 0.27 eV; (0/−1) at 0.81 eV. That puts (+1/0) 0.61 eV and (0/−1) 0.07 eV below HSE06's conduction-band bottom.", "At a charge of −1, it has 4 Sb at 2.51 Å, where Ga had 4 Sb at 2.64 Å, and lies 0.3 Å off the site. At a charge of 0, with one unpaired electron and 72% of the atoms' spin on one Ru, it has 4 Sb at 2.55 Å, where Ga had 4 Sb at 2.64 Å. At a charge of −2, with one unpaired electron and 67% of the atoms' spin on one Ru, it has 4 Sb at 2.50 Å, where Ga had 4 Sb at 2.64 Å, and lies 0.3 Å off the site. At a charge of +1, it has 4 Sb at 2.54 Å, where Ga had 4 Sb at 2.64 Å.", "The defect's own relaxation in DD-RSH-CAM gained 0.01 eV at +1, 0.01 eV at 0, 0.02 eV at −1, 0.01 eV at −2 and 0.19 eV at −3.", "At a charge of −1 the defect can capture a hole from the valence-band top, which frees 0.78 eV. The atoms then move, by 5.6 amu^½ Å in mass-weighted distance, and give 0.31 eV to phonons, so the emission peaks at 0.46 eV. By the forces that set off that motion, the phonons' mean energy is 15 meV, and so the Huang–Rhys factor is 21. That makes the band 0.16 eV wide at half its height in the cold, and 0.30 eV at 300 K. The two states' parabolas cross 0.17 eV up, which is the classical barrier to capture without light. Any error in DD-RSH-CAM's gap passes into these energies. Stiff modes rule the phonons' mean energy, so the Huang–Rhys factor is a lower bound. This isn't the light of a transition within Ru's own d or f shells, which wasn't calculated. This hybrid's light, as it's calculated here, wasn't checked against measurement.", "Where Ru has a partly filled d or f shell, its levels are less sure, since its starting structures and spins come from semilocal functionals, and a hybrid too can misplace such a shell. That near the conduction-band bottom, and at so high a charge, (−1/−2) may not lie in the gap at all, given the error of the correction for the cell's size.", "The charge −1 is stable by only 0.06 eV, which is within this method's error, so it may not be stable at all.", "At a charge of −1 the larger supercell changed the energy by far more than is usual, so the two cells may have relaxed to different structures, and the energies and levels there are less sure. The capture's numbers may then be far off, since its energy includes that change, and its relaxation is the first cell's."]}, "run_times": ["HSE06 single point, with a search for lower states, in our DFT code, 2 runs (54 atoms): 275 to 545 s each on 8 vCPUs (AMD EPYC).", "HSE06 relaxation, with a search for lower states, in our DFT code, 9 runs (54 atoms): 132 to 3,093 s each on 8 vCPUs (AMD EPYC, Intel Xeon).", "HSE06 band edges of the host in our DFT code (2 atoms): 5 s on 16 vCPUs (AMD EPYC).", "DD-RSH-CAM single point, with a search for lower states, in our DFT code, 2 runs (54 atoms): 374 to 888 s each on 8 vCPUs (AMD EPYC, Intel Xeon).", "DD-RSH-CAM relaxation, with a search for lower states, in our DFT code, 7 runs (54 atoms): 316 to 2,878 s each on 8 vCPUs (AMD EPYC, Intel Xeon).", "DD-RSH-CAM band edges of the host in our DFT code (2 atoms): 7 s on 16 vCPUs (AMD EPYC).", "HSE06 single point of a reference in our DFT code, 2 runs (2 to 4 atoms): 24 to 35 s each on 8 vCPUs (AMD EPYC).", "r²SCAN+rVV10 single point, with a search for lower states, in our DFT code, 4 runs (54 atoms): 95 to 390 s each on 8 vCPUs (AMD EPYC, Intel Xeon).", "r²SCAN+rVV10 single point of a reference in our DFT code, 2 runs (2 to 4 atoms): 4 s each on 8 vCPUs (AMD EPYC).", "G₀W₀ of the host in our DFT code (2 atoms): 16 s on 16 vCPUs (Intel Xeon).", "G₀W₀ of a doped supercell in our DFT code, 2 runs (54 atoms): 144 to 241 s each on 16 vCPUs (Intel Xeon)."]}